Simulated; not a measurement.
{"formula": "Mg8Pt2Au", "space_group": "C2/m", "property": "relaxed structure and formation energy", "method": {"name": "r²SCAN", "program": "dft", "known_error": "On alloys and other crystals with few anions or none in our tests, it missed measured formation enthalpies by 0.05 eV per atom and volumes by 1.5% on average. Its competing phases and elements may have used any of our builds. Put on one zero, their energies agreed within 0.13 meV per atom in nine of ten, but about one magnetic run in fifty ended in another state."}, "notes": ["A learned potential took the relaxation's first steps, and DFT finished it. No distortion of lower symmetry was looked for, except any that an order of spins or orbitals brings, so the crystal may be unstable against one.", "The values with spin–orbit coupling rest on a further run, with no atom moved. All the others leave it out.", "The hull is built from a list of measured and predicted phases of these elements, in the same method. Most of those were relaxed by a learned potential and then loosely by DFT, which in a few left the potential's cell as it was.", "In our tests the cohesive energies of 22 transition metals missed by 0.4 eV per atom on average, and a compound carries its elements' errors in proportion.", "The states at the Fermi level are averaged over about 0.1 eV.", "A label such as Mg1 counts that element's sites, in the structure's order.", "The formation energy is relative to hcp Mg, fcc Pt and fcc Au.", "Our list of phases has no other structure of this formula, so none was compared."], "structure": {"cell": {"a": 15.508, "b": 4.462, "c": 6.474, "beta": 111.71}, "sites": [["Mg", "4i", 0.1038, 0, 0.4506], ["Mg", "4i", 0.1696, 0, 0.9413], ["Mg", "4i", 0.3045, 0, 0.7139], ["Mg", "4i", 0.4755, 0, 0.2328], ["Pt", "4i", 0.3197, 0, 0.3172], ["Au", "2a", 0, 0, 0]], "relaxed_in": "r²SCAN", "before_relaxation": {"source": "a calculated one from the Alexandria database", "space_group": "C2/m", "cell": {"a": 15.539, "b": 4.463, "c": 6.616, "beta": 111.97}, "sites": [["Mg", "4i", 0.1029, 0, 0.4512], ["Mg", "4i", 0.1703, 0, 0.9392], ["Mg", "4i", 0.3056, 0, 0.7138], ["Mg", "4i", 0.4749, 0, 0.2334], ["Pt", "4i", 0.3184, 0, 0.3183], ["Au", "2a", 0, 0, 0]]}}, "values": {"formation_energy_eV_per_atom": -0.567, "energy_above_hull_meV_per_atom": 24, "cohesive_energy_eV_per_atom": 3.15, "band_gap_eV": 0.0, "states_at_fermi_level_per_eV_per_atom": 0.34, "unenhanced_sommerfeld_coefficient_mJ_per_K2_per_mol_of_atoms": 0.8, "density_g_per_cm3": 6.24, "volume_Å3_per_atom": 18.92, "magnetic_order": "none", "formation_energy_with_spin_orbit_eV_per_atom": -0.558, "band_gap_with_spin_orbit_eV": 0.0, "states_at_fermi_level_with_spin_orbit_per_eV_per_atom": 0.35, "dimensions_of_bonding": 3, "is_polar": false, "nearest_neighbours_Å": {"Mg–Pt": 2.66, "Mg–Au": 2.76}, "neighbours": {"Mg1": "2 Pt at 2.71 Å, 1 Au at 2.76 Å and 9 Mg (6 at 2.94 to 3.04 and 3 at 3.51 to 3.54 Å)", "Mg2": "3 Pt (1 at 2.67 and 2 at 2.83 Å), 1 Au at 2.79 Å and 8 Mg at 2.96 to 3.22 Å", "Mg3": "3 Pt (1 at 2.66 and 2 at 2.91 Å) and 10 Mg at 2.94 to 3.47 Å", "Mg4": "1 Pt at 2.67 Å, 2 Au at 2.80 Å and 8 Mg at 2.98 to 3.42 Å", "Pt": "9 Mg at 2.66 to 2.91 Å", "Au": "8 Mg (2 at 2.76, 2 at 2.79 and 4 at 2.80 Å) [cube]"}, "lowest_mixture_of_other_formulas": [{"formula": "Mg3Pt", "space_group": "P6_3cm", "share_of_atoms": 0.727, "formation_energy_eV_per_atom": -0.62, "structure_is_from": "the Materials Project"}, {"formula": "Mg2Au", "space_group": "Pnma", "share_of_atoms": 0.273, "formation_energy_eV_per_atom": -0.512}], "energy_above_that_mixture_meV_per_atom": 24}, "notes_on_the_results": {"notes": ["No moments survive from a start with parallel spins."]}, "run_times": {"relaxation_and_ground_state": ["The learned potential PET-MAD, first guess at the structure, which DFT may not use (11 atoms): 24 s on 4 vCPUs (AMD EPYC).", "r²SCAN single point, 2 runs (11 atoms): 12 s (160 k-points, light settings) and 15 s (48 k-points, spin-polarised) on 4 vCPUs (AMD EPYC).", "r²SCAN single point, 2 runs (11 atoms): 9 s (160 k-points, spin-polarised, light settings) and 13 s (450 k-points) on 16 vCPUs (AMD EPYC).", "r²SCAN relaxation, 2 runs (11 atoms, 5 steps): 14 s (200 k-points) and 18 s (450 k-points) on 16 vCPUs (AMD EPYC).", "r²SCAN single point with band energies (11 atoms, 243 k-points, bands at 296 k-points): 14 s on 16 vCPUs (AMD EPYC).", "r²SCAN single point with density of states (11 atoms, 135 k-points, 1,080-point k-mesh for the density of states): 11 s on 16 vCPUs (AMD EPYC).", "r²SCAN+SOC single point with density of states (11 atoms, 135 k-points, 1,080-point k-mesh for the density of states): 41 s on 16 vCPUs (AMD EPYC).", "Together these used 35 vCPU-minutes."]}}